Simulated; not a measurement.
{"formula": "Ti2P", "space_group": "P-62m", "property": "electron–phonon coupling and superconductivity", "method": {"name": "Harmonic phonons and their coupling to the electrons by linear response in r²SCAN, without spin–orbit coupling, and then the isotropic Eliashberg equations, with an assumed μ* of 0.13, the conventional value (arXiv:cond-mat/9604124), which we take at the phonons' root mean square energy", "program": "dft", "known_error": "In our tests on 39 superconductors it gave 0.3 to 5.5 times the measured transition temperature, and typically 1.3 times, on 20 its λ was typically 1.5 times the value inferred from experiment, and a few metals that hardly superconduct, or don't, got transitions of up to 12 K."}, "notes": ["The mesh of phonons stands for a supercell 13 Å wide. The electrons' smearing of 0.4 eV, with which the phonons were calculated, can hide a weak charge-density wave. For the sums over the Fermi surface, the phonons and their coupling were interpolated onto a much denser mesh.", "Spin fluctuations are left out, and if they are strong here they would lower the transition, or remove it.", "Our own script gets the gap at 0 K, which is Δ and not 2Δ, from the isotropic transition by Mitrović's fit, the coherence length from that gap, and the penetration depth from λ and the plasma energy, as means over directions for a crystal without defects.", "The remaining notes are on the crystal's structure and ground state.", "A real form can lie above another if it is made at high pressure or temperature. DFT can also misrank two forms, as r²SCAN puts rutile above anatase, and hcp Co above bcc."], "caution": "Some of these results are doubtful; see the notes after them.", "values": {"electron_phonon_coupling_lambda": 0.67, "lambda_by_the_element_that_moves": {"Ti": 0.52, "P": 0.15}, "three_lowest_branches_share_of_lambda_percent": 16, "most_strongly_coupled_share_of_the_zone_that_gives_half_of_lambda_percent": 37, "superconducting_temperature_K": 6.2, "superconducting_temperature_at_other_mu_star_K": {"0.10": 8.5, "0.16": 4.2}, "superconducting_temperature_anisotropic_K": 7.8, "superconducting_temperature_by_mcmillans_formula_K": 6.6, "superconducting_temperature_by_allen_and_dynes_formula_K": 6.8, "superconducting_gap_meV": 0.96, "gap_spread_percent": 49, "london_penetration_depth_nm": 110, "coherence_length_nm": 26, "sommerfeld_coefficient_with_phonon_enhancement_mJ_per_K2_per_mol_of_formula_units": 8.3, "states_of_both_spins_at_fermi_level_per_eV_per_atom": 0.7, "plasma_energy_eV": 2.3, "root_mean_square_fermi_speed_1e6_m_per_s": 0.2, "coupling_weighted_logarithmic_mean_phonon_energy_meV": 24, "coupling_weighted_root_mean_square_phonon_energy_meV": 27, "lambda_times_mean_square_phonon_energy_meV2": 480, "phonon_energy_below_which_half_of_lambda_lies_meV": 23, "highest_phonon_energy_meV": 64}, "structure": {"cell": {"a": 6.6, "c": 3.505}, "sites": [["Ti", "3f", 0.4079, 0, 0], ["Ti", "3g", 0.7462, 0, 0.5], ["P", "1a", 0, 0, 0], ["P", "2d", "1/3", "2/3", 0.5]], "relaxed_in": "r²SCAN", "starting_structure": "a calculated one from the Materials Project"}, "ground_state": {"method": "r²SCAN", "program": "dft", "energy_above_hull_meV_per_atom": 13, "magnetic_order": "none"}, "notes_on_the_results": {"notes": ["The density of states is averaged over much less than 0.1 eV, and a mean over that range differs from it.", "The anisotropic transition temperature is from equations that let the gap vary over the Fermi surface, and follow the density of states away from the Fermi level. At a quarter of that temperature, the middle 90% of the states at the Fermi level have gaps of 0.83 to 1.40 meV, a spread of 49% of their mean.", "With an eighth of the points on the mesh for the Fermi surface, λ comes out within 1%, and the transition within 0.1 K. The density of states on the mesh for the Fermi surface is 6% below the converged one, so λ is probably about as much too low. The figure that is given for the states at the Fermi level is the converged one, and not the mesh's. There were 2 runs, in which the phonons' mesh, the k-points and the Fermi surface's mesh stood for supercells of the following widths. At 13, 40 and 92 Å, the Fermi surface wasn't well resolved, and λ was 0.67. The run at 13, 40 and 132 Å gave this result. The phonons' own mesh wasn't refined.", "The remaining notes are on the crystal's structure and ground state.", "The crystal lies 13 meV per atom above another structure of this formula, one from OQMD in space group Pnma."]}, "run_times": {"this_property": ["r²SCAN single point, 2 runs (9 atoms): 6 s (112 k-points) and 17 s (896 k-points) on 4 vCPUs (AMD EPYC).", "r²SCAN relaxation (9 atoms, 396 k-points, 2 steps): 13 s on 4 vCPUs (AMD EPYC).", "r²SCAN DFPT electron–phonon coupling with its ground state, Boltzmann resistivity and Eliashberg equations, 2 runs (9 atoms, 432 k-points, 16-point q-mesh): 16 min (16,000-point fine k- and q-mesh) and 16 min (5,488-point fine k- and q-mesh) on 60 vCPUs (Intel Xeon).", "Together these used 33 vCPU-hours."]}}